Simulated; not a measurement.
{"formula": "AcCl3", "space_group": "P6_3/m", "property": "point defect", "of": {"defect": "Sr on Ac's site"}, "method": {"name": "DD-RSH-CAM supercell at one k-point, with the atoms held where r²SCAN+rVV10 left them after a search in PBEsol, and corrected for its size", "program": "VASP 6.6.1, with our DFT code for the band gap and the permittivities, and pydefect 0.10.1 for the correction", "known_error": "Four deep acceptors' levels were 0.4 to 1.2 eV deeper than measured."}, "notes": ["Charges from +3 to −1 were calculated, in a supercell of 48 atoms whose images lie 11.9 Å apart. There, at one mean-value k-point, away from Γ, VASP relaxed 15 defect structures with PBEsol, and then, with r²SCAN+rVV10, the best at each charge that the defect held. A relaxation stops, often at its first step in the second functional, once it is predicted to gain under 4 meV more in the first or 8 meV in the second, and that gain is counted. One that runs out of steps may have up to 50 meV left. The size correction (after Kumagai and Oba) uses a static permittivity of 7.0 to 9.3 by axis.", "VASP then ran DD-RSH-CAM on four of the defect's structures and on the perfect cell, with the atoms held. Those are the states that were stable in r²SCAN or might become so, and the hybrid hasn't tested any other charge. The valence-band top is the perfect cell's highest level, moved by r²SCAN's step from its k-point to the true top, and the gap of 8.0 eV is DD-RSH-CAM's by our DFT code. These values leave out spin–orbit coupling, which narrows the ground state's gap by 0.05 eV. DD-RSH-CAM's share of exact exchange falls from 100% at short range to 31% at long range, which is the inverse of the crystal's electronic permittivity, and is half way between at 0.4 Å.", "This Sr has no valence electron left to give once the defect's charge is −1, so at +1 the further holes are on the host's atoms. Only the nearest neighbours are listed, so longer bonds may be left out.", "The remaining notes are on the crystal's structure and ground state.", "The gap of a halide in r²SCAN+rVV10 is typically 25 to 35% too narrow, by our tests."], "caution": "Some of these results are doubtful; see the notes after them.", "values": {"host_band_gap_eV": 7.95, "stable_charges": [1, -1], "further_charges_may_be_stable": true, "transition_levels": [{"charges": "+1/-1", "above_valence_band_eV": 1.62, "below_conduction_band_eV": 6.33}]}, "structure": {"cell": {"a": 7.615, "c": 4.553}, "sites": [["Ac", "2c", "1/3", "2/3", 0.25], ["Cl", "6h", 0.3861, 0.0867, 0.25]], "relaxed_in": "r²SCAN+rVV10", "starting_structure": "a measured one from the Crystallography Open Database"}, "ground_state": {"method": "r²SCAN+rVV10", "program": "our DFT code", "energy_above_hull_meV_per_atom": 0, "magnetic_order": "none"}, "notes_on_the_results": {"notes": ["As the Fermi level rises through the gap, the defect's charge goes from +1 to −1. (+1/−1) lies 1.62 eV above the valence-band top and 6.33 eV below the conduction-band bottom. It takes more than one electron at once, but there the charge 0 lies 0.09 eV higher, so near that a negative U isn't shown.", "Counting from the valence-band top, the study from r²SCAN+rVV10's energies, in HSE06's gap of 6.4 eV, has (0/−1) at 1.41 eV. That puts (0/−1) 4.96 eV below HSE06's conduction-band bottom. That study's energy at a charge of 0 isn't plain r²SCAN's, whose self-interaction tends to spread a carrier. The trapped hole's energy is taken from its orbital, as calculated in the same structure without that carrier.", "At a charge of −1, it has 9 Cl at 3.04 to 3.08 Å, where Ac had 9 Cl at 3.02 to 3.04 Å. At a charge of +1, it has 8 Cl at 2.82 to 3.22 Å, where Ac had 9 Cl at 3.02 to 3.04 Å (of which 1 Cl is now 3.49 Å away), and lies 0.7 Å off the site, and 2 Cl atoms have moved 0.8 to 1.0 Å off their sites, and two Cl have formed a bond of 2.03 Å.", "At a charge of +1, DD-RSH-CAM leaves a force of 1.3 eV/Å, net of any in the perfect cell, on an atom, so that state might gain up to some tenths of an eV by relaxing. With self-interaction taken out, the study in r²SCAN traps a hole 1.41 eV from the valence-band top, at a charge of 0. Methods can differ by half an eV or more on such a carrier, even on one structure.", "No starting structure put a second hole into the first one's distortion, so a state with two may lie lower than any here, which would deepen its level or add one.", "The remaining notes are on the crystal's structure and ground state.", "Learned potentials relaxed some other structures of this formula and put them higher, and DFT didn't calculate them, so one may still be lower."]}, "run_times": {"this_property": ["Our DFT code, r²SCAN DFPT permittivity and Born charges with their ground state (8 atoms, 45 k-points, 96-point k-mesh for the field's response in a reduced basis, 640-point k-mesh for the sum of the electric susceptibility): 3.4 min on 4 vCPUs (AMD EPYC).", "Our DFT code, RPA@r²SCAN dielectric matrix at one q-point with its ground state (8 atoms, 2 k-points, 954 empty bands, 150 eV screening cutoff): 24 s on 16 vCPUs (Intel Xeon).", "Our DFT code, DD-RSH-CAM single point (8 atoms, 36 k-points): 19 s on 16 vCPUs (AMD EPYC).", "Our DFT code, DD-RSH-CAM's screened stand-in single point with band energies (8 atoms, 36 k-points, bands at 1 k-point): 46 s on 16 vCPUs (Intel Xeon).", "Our DFT code, r²SCAN single point, 2 runs (8 atoms): 4 s (45 k-points) and 9 s (200 k-points) on 4 vCPUs (AMD EPYC).", "Our DFT code, r²SCAN single point with band energies, 3 runs (8 atoms): from 4 s (45 k-points, bands at 11 k-points) to 10 s (112 k-points, bands at 4 k-points) on 4 vCPUs (AMD EPYC), summing to 23 s.", "Our DFT code, HSE06 single point with band energies (8 atoms, 36 k-points, bands at 1 k-point): 40 s on 16 vCPUs (AMD EPYC).", "Our DFT code, r²SCAN DFPT Γ-point phonons, permittivity and Born charges with their ground state (8 atoms, 45 k-points, 96-point k-mesh for the field's response in a reduced basis, 640-point k-mesh for the sum of the electric susceptibility): 2.0 min on 16 vCPUs (AMD EPYC).", "pydefect, finite-size charge corrections, 22 runs: 2 to 3 s each on 4 vCPUs (Intel Xeon), summing to 46 s.", "Its runs, timed or not, include those on the perfect crystal, and the semilocal search for the defect's structures."]}}